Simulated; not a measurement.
{"formula": "La5GaSe4", "space_group": "I4/m", "property": "relaxed structure and formation energy", "method": {"name": "r²SCAN+rVV10", "program": "dft"}, "notes": ["A learned potential took the relaxation's first steps, and DFT finished it. No distortion of lower symmetry was looked for, except any that an order of spins or orbitals brings, so the crystal may be unstable against one.", "The hull is built from a list of measured and predicted phases of these elements, in the same method. Most of those were relaxed by a learned potential and then loosely by DFT, which in a few left the potential's cell as it was.", "The states at the Fermi level are averaged over about 0.1 eV.", "A label such as La1 counts that element's sites, in the structure's order.", "The formation energy is relative to double hcp La, α-Ga and trigonal Se.", "Our list of phases has no other structure of this formula, so none was compared."], "values": {"formation_energy_eV_per_atom": -1.975, "energy_above_hull_meV_per_atom": 6, "cohesive_energy_eV_per_atom": 5.47, "band_gap_eV": 0.0, "states_at_fermi_level_per_eV_per_atom": 0.4, "unenhanced_sommerfeld_coefficient_mJ_per_K2_per_mol_of_atoms": 0.94, "density_g_per_cm3": 6.23, "volume_Å3_per_atom": 28.81, "magnetic_order": "none", "dimensions_of_bonding": 3, "is_polar": false, "nearest_neighbours_Å": {"La–Ga": 3.05, "La–Se": 3.06}, "neighbours": {"La1": "2 Ga at 3.06 Å and 4 Se at 3.08 Å", "La2": "1 Ga at 3.05 Å and 5 Se (3 at 3.06, 1 at 3.08 and 1 at 3.09 Å)", "Ga": "6 La (4 at 3.05 and 2 at 3.06 Å) [octahedron]", "Se": "6 La (3 at 3.06, 2 at 3.08 and 1 at 3.09 Å)"}, "lowest_mixture_of_other_formulas": [{"formula": "La4GaSe3", "space_group": "Pm-3m", "share_of_atoms": 0.8, "formation_energy_eV_per_atom": -1.908, "structure_is_from": "Alexandria"}, {"formula": "LaSe", "space_group": "Fm-3m", "share_of_atoms": 0.2, "formation_energy_eV_per_atom": -2.274, "structure_is_from": "the Materials Project"}], "energy_above_that_mixture_meV_per_atom": 6}, "structure": {"cell": {"a": 9.709, "c": 6.112}, "sites": [["La", "2a", 0, 0, 0], ["La", "8h", 0.2022, 0.4008, 0], ["Ga", "2b", 0, 0, 0.5], ["Se", "8h", 0.0997, 0.6988, 0]], "relaxed_in": "r²SCAN+rVV10", "before_relaxation": {"source": "a calculated one from the Alexandria database", "space_group": "I4/m", "cell": {"a": 9.743, "c": 6.131}, "sites": [["La", "2a", 0, 0, 0], ["La", "8h", 0.2007, 0.4005, 0], ["Ga", "2b", 0, 0, 0.5], ["Se", "8h", 0.1002, 0.6991, 0]]}}, "notes_on_the_results": {"notes": ["Through its 4 Se, La1 shares edges with 4 La, and corners with 12 La (La–Se–La 89 to 179°). Through its 5 Se, La2 shares edges with 8 La, and corners with 9 La (La–Se–La 89 to 180°). That count leaves out Ga.", "The relaxed crystal is itself among the listed phases, one from Alexandria.", "No lower state came from starting with parallel spins."], "on_the_method": {"known_error": "On compounds with a large volume per atom in our tests, it missed measured formation enthalpies by 0.06 eV per atom and volumes by 1.7% on average. Its competing phases and elements may have used any of our builds. Put on one zero, their energies agreed within 0.13 meV per atom in nine of ten, but about one magnetic run in fifty ended in another state."}}, "run_times": {"relaxation_and_ground_state": ["The learned potential PET-MAD, first guess at the structure, which DFT may not use (10 atoms): 13 s on 4 vCPUs (AMD EPYC).", "r²SCAN+rVV10 single point, 5 runs (10 atoms): from 5 s (108 k-points, light settings) to 25 s (108 k-points, spin-polarised, light settings) on 4 vCPUs, summing to 76 s.", "r²SCAN+rVV10 relaxation (10 atoms, 160 k-points, 5 steps): 19 s on 4 vCPUs (Intel Xeon 6975P-C).", "r²SCAN+rVV10 single point with band energies (10 atoms, 160 k-points, bands at 112 k-points): 26 s on 4 vCPUs (AMD EPYC 9R45).", "Together these used 8.9 vCPU-minutes."]}}